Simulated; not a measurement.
{"step": "H in a bond of the channel → H on the interface's O, in a cell of charge +1", "site": "one of the stack's own O atoms", "place": "0.0 Å into the Si from interface 1, the upper (001) face of Si under HfO₂", "stack": "HfO₂ on Si(001)", "series": ["a proton that crosses the interface in a stack of HfO₂ on Si(001)"], "model": "The clean cell has 237 atoms and is 10.9 × 10.9 Å in the plane. It repeats 17 Å of Si and 14 Å of amorphous HfO₂, with no vacuum. The cell is a periodic stack of 17 Å of Si(001), at its own r²SCAN lattice in the plane, and 14 Å of amorphous HfO₂, of about 10.0 g/cm³. The channel's two faces have 24 Si–O and 4 Si–H bonds, and 2 Si–Si between their own atoms. The film has just enough oxygen to close every shell. The learned potentials NEP89 and PET-MAD melted the film and cooled it over about 160 ps, with restraints that kept the faces' chosen bonds, the layers and a small dipole, and kept it from crystallising. It was chosen from several such quenches for a clean gap and a weak field in the channel, in r²SCAN. r²SCAN made and undid 24 defects in it, to let it settle, and relaxed its atoms and its period. A real interface has many local structures, and this is only one model.", "method": "Plane-wave PAW DFT in our DFT code, with waves that fade out about a cutoff of 510 eV and end at 561, the one k-point (¼, ¼, ¼) and 0.01 eV of Gaussian smearing. A model of springs sketched routes for this step, with its possible partners and the sides from which they meet. A learned potential followed those, and proposed 3 routes. The meta-GGA r²SCAN took a single point at each one's top, and relaxed the ends of each, with all atoms free in a fixed lattice. It ran a climbing-image nudged elastic band of five inner images on 2 of them, and the one with about the lowest top is given, with a preference for the named bonds and for low ends. The screened hybrid HSE06 then relaxed that route's ends and band again. The values in the double range-separated hybrid HISS are single points on HSE06's structures. A charge's periodic images are removed by this study's own solution of Komsa and Pasquarello's model for layered dielectrics. A band edge is the bulk's in the same functional, lined up by the potential in its layer. Every functional's start, top and end were solved with a search for lower electronic states. This is one step at one site of one model, and another mechanism can be lower. The energies have no vibrations, tunnelling or temperature.", "known_errors": "Against 10 measured activation energies of H₂'s reaction with dangling bonds and of the H's loss, with zero-point terms, HSE06 was 0.35 eV off on average (16% of their size). That missed our marks, but beat predicting no change between like cases. The others' mean misses were: HISS 0.36 eV (17%), r²SCAN 0.39 eV (18%). At the Si and Ge of a channel, its barriers counted from H₂ in the gas were on average 0.33 eV too low (21%), and its energies to free an H atom 0.48 eV too high (18%). Some of the measured barriers count from H₂ dissolved in the oxide, which could move that first error by 0.1 eV (6%) either way. Those are all in Si, SiGe, SiC or SiO₂, and no other material's, passivant's or step's energy was checked. In 162 cases drawn at random, a wider search from another seed found a top over 0.1 eV lower in r²SCAN for 11, by up to 1.05 eV (65% of its barrier). In 124 cases, VASP's r²SCAN barrier on the same structures differed by 0.01 eV on average (0.9%).", "notes": ["In HSE06 and r²SCAN the program warned that an end may lie above its minimum, which would make the barrier from it too low.", "In HSE06 the path dips at least 0.07 eV under its start on that side of the top, so the barrier from that dip is higher.", "In r²SCAN another route's end, with the products placed otherwise, lies 0.28 eV under this one's, so the barrier from there is that much higher.", "The two paths differ in whether Hf206–O237 changes, so some of the functionals' spread may come from that."], "conventions": "The reaction energy is the end's less the start's. Each is this route's own local minimum, with the reactants or the products side by side, and their lowest form can lie well under it. Atoms keep their numbers in the clean stack, but for added ones and the site's own H, which follow those, and z runs across the layers. Each near atom is given in one periodic image, so a bond may cross the cell's edge. An IAO charge is an atom's charge in our DFT code's intrinsic atomic orbitals. This thin cell's gap is wider than the bulk's, so it can hold a carrier on atoms that it would leave in a thick layer.", "bonds_in_HSE06": {"broken": ["Si95–H238", "Si104–H238", "Hf135–O178", "Hf142–O172", "Hf166–O178", "Hf206–O237"], "formed": ["Si95–Si104", "O106–H238", "O178–Hf236"]}, "barrier_eV": {"HSE06": 1.71, "HISS": 1.87, "r²SCAN": 1.73}, "reverse_barrier_eV": {"HSE06": 0.81, "HISS": 0.92, "r²SCAN": 0.68}, "reaction_energy_eV": {"HSE06": 0.9, "HISS": 0.94, "r²SCAN": 1.05}, "agreement_of_the_functionals": {"spread_of_the_barrier": "0.16 eV, or 9% of HSE06's barrier", "all_give_the_reaction_energy_one_sign": true}, "paths": {"HSE06": {"distance_along_it_angstrom": [0.0, 0.84, 1.29, 2.47, 3.31, 3.87, 4.48], "uncorrected_energy_eV": [0.0, -0.04, -0.07, 0.35, 1.73, 1.07, 0.93], "lengths_angstrom": {"Si95–Si104": [2.78, 2.76, 2.76, 2.81, 2.41, 2.3, 2.28], "Si95–H238": [1.59, 1.58, 1.59, 1.53, 1.82, 2.31, 2.67], "Si104–H238": [1.6, 1.61, 1.61, 1.59, 1.72, 2.12, 2.28], "O106–H238": [2.44, 2.44, 2.45, 2.06, 1.27, 0.98, 0.98], "Hf135–O178": [2.29, 2.94, 3.13, 3.11, 3.11, 3.11, 3.11], "Hf142–O172": [2.65, 2.86, 2.98, 2.98, 2.97, 2.97, 3.01], "Hf166–O178": [2.66, 2.95, 3.04, 3.04, 3.04, 3.04, 3.06], "O178–Hf236": [2.96, 2.31, 2.2, 2.21, 2.18, 2.15, 2.14], "Hf206–O237": [2.48, 2.75, 2.86, 2.85, 2.85, 2.85, 2.86]}}, "r²SCAN": {"distance_along_it_angstrom": [0.0, 0.79, 1.43, 2.33, 3.11, 3.74, 4.22], "uncorrected_energy_eV": [0.0, -0.02, 0.03, 0.46, 1.75, 1.16, 1.08], "lengths_angstrom": {"Si95–Si104": [2.79, 2.78, 2.84, 2.77, 2.39, 2.29, 2.28], "Si95–H238": [1.58, 1.58, 1.57, 1.53, 1.84, 2.42, 2.69], "Si104–H238": [1.6, 1.61, 1.59, 1.61, 1.74, 2.17, 2.29], "O106–H238": [2.44, 2.44, 2.29, 2.03, 1.26, 0.98, 0.99], "Hf135–O178": [2.3, 2.9, 3.1, 3.1, 3.1, 3.1, 3.1], "Hf142–O172": [2.63, 2.83, 2.96, 2.96, 2.95, 2.95, 3.0], "Hf166–O178": [2.66, 2.92, 3.02, 3.02, 3.02, 3.03, 3.05], "O178–Hf236": [2.94, 2.34, 2.23, 2.23, 2.19, 2.16, 2.15]}}}, "hydrogen's_vibrations_in_r²SCAN": {"moving_atoms_with_all_others_held": ["H238"], "harmonic_modes_per_cm": {"start": [669, 1262, 1897], "top": ["1242i", 669, 1506], "end": [785, 1173, 3215]}, "zero_point_energy_to_add_eV": {"barrier": {"H": -0.103, "D": -0.073}, "reverse_barrier": {"H": -0.186, "D": -0.131}, "reaction_energy": {"H": 0.083, "D": 0.059}}}, "rates": {"about": "Estimates as (kT/h) exp(−barrier/kT), with any zero-point term above, and with no entropy or tunnelling. They are for atoms that already lie as at that end, so the supply of a reactant isn't in them. A barrier under 0.15 eV has none, nor has a path with no top between its ends, or an end that is held or that lies over a dip. The isotope ratio is from the harmonic partition functions of the modes above. An error of 0.1 eV is a factor of 18 at 125 °C, and of 6 at 400 °C.", "forward at 125 °C": {"log10_per_second": {"HSE06": -7.4, "HISS": -9.4, "r²SCAN": -7.7}, "spread_in_decades": 2.0, "rate_over_that_with_D_for_every_moving_H": 2.4}, "forward at 400 °C": {"log10_per_second": {"HSE06": 1.1, "HISS": -0.1, "r²SCAN": 1.0}, "spread_in_decades": 1.2, "rate_over_that_with_D_for_every_moving_H": 1.8}, "reverse at 125 °C": {"log10_per_second": {"HSE06": 5.0, "HISS": 3.6, "r²SCAN": 6.7}, "spread_in_decades": 3.1, "rate_over_that_with_D_for_every_moving_H": 4.9}, "reverse at 400 °C": {"log10_per_second": {"HSE06": 8.5, "HISS": 7.7, "r²SCAN": 9.4}, "spread_in_decades": 1.7, "rate_over_that_with_D_for_every_moving_H": 2.6}}, "electrons_in_HSE06": {"gap of Si, eV": 1.13, "start": {"iao_charges": {"H238": -0.14, "Si95": 0.15, "Si104": 1.25, "O106": -0.85}}, "top": {"iao_charges": {"H238": 0.26, "Si95": -0.2, "Si104": 1.08, "O106": -0.8}, "localised orbitals over the valence edge of Si": [{"eV": 1.24, "spin": "both", "filling": 0.0, "largest_shares": {"Si104": 0.08, "H238": 0.06, "Si96": 0.04, "Si99": 0.04}}]}, "end": {"iao_charges": {"H238": 0.39, "Si95": -0.19, "Si104": 0.96, "O106": -0.71}}}, "ends_in_HSE06": {"start": [{"atom": "H238", "bonds_angstrom": {"Si95": 1.586, "Si104": 1.604}, "bond_angles_degrees": [121.2]}, {"atom": "Si95", "bonds_angstrom": {"H238": 1.586, "Si86": 2.318, "Si87": 2.322, "Si101": 2.347}, "bond_angles_degrees": [80.4, 100.6, 111.6, 114.4, 122.3, 123.5]}, {"atom": "Si104", "bonds_angstrom": {"O115": 1.575, "H238": 1.604, "O106": 1.677, "Si96": 2.296}, "bond_angles_degrees": [88.0, 96.3, 99.8, 114.0, 120.6, 123.3]}, {"atom": "O106", "bonds_angstrom": {"Si104": 1.677, "Si97": 1.735, "Hf236": 2.296}, "bond_angles_degrees": [96.0, 126.7, 137.2]}], "end": [{"atom": "H238", "bonds_angstrom": {"O106": 0.984}}, {"atom": "Si95", "bonds_angstrom": {"Si104": 2.277, "Si87": 2.312, "Si86": 2.318, "Si101": 2.351}, "bond_angles_degrees": [101.7, 101.9, 104.3, 109.1, 112.8, 123.9]}, {"atom": "Si104", "bonds_angstrom": {"O115": 1.588, "O106": 1.887, "Si95": 2.277, "Si96": 2.294}, "bond_angles_degrees": [93.3, 99.0, 108.9, 113.5, 114.2, 126.7]}, {"atom": "O106", "bonds_angstrom": {"H238": 0.984, "Si97": 1.823, "Si104": 1.887, "Hf236": 2.727}, "bond_angles_degrees": [83.9, 90.7, 100.3, 103.2, 127.7, 136.7]}]}, "near_atoms_in_HSE06_angstrom": {"start": {"H238": [-0.12, -0.98, -1.13], "O106": [1.16, -0.35, 0.86], "Si104": [0.28, -1.65, 0.28], "Si95": [-1.47, -0.16, -1.29], "Si97": [2.33, 0.78, 0.23], "O115": [-1.16, -1.96, 0.84], "Si101": [-2.46, 1.06, 0.45], "O107": [-1.36, 2.16, 0.99], "Si86": [-0.05, 1.16, -2.56], "Si94": [1.22, 2.38, -1.03], "O173": [-0.25, -0.91, 3.02], "O108": [2.56, 1.47, 1.7], "O112": [-3.03, 0.09, 1.63], "Si102": [-0.33, 3.36, 0.45], "Hf236": [1.22, 0.42, 3.02], "Si96": [1.53, -3.18, -0.9], "Hf154": [-2.04, -1.82, 2.72], "Si87": [-2.84, -1.78, -2.23], "Si83": [2.64, -1.67, -2.34], "Si80": [1.31, -0.33, -3.74], "Si91": [4.0, -0.42, -0.89], "O139": [0.07, 1.96, 3.57], "H113": [0.37, 3.91, 1.64], "O157": [2.12, -1.08, 3.99], "Si79": [-1.38, -3.1, -3.54], "Si88": [-0.03, -4.47, -2.12], "Hf142": [0.39, -1.98, 4.85], "O178": [-0.31, 0.03, 5.52], "Hf166": [-1.76, 1.99, 4.46], "Si76": [-4.15, -0.33, -3.56], "Hf135": [-2.28, -0.71, 6.43], "O172": [2.22, -1.08, 6.54], "O237": [-1.28, 0.53, 8.05], "Hf206": [-3.22, 0.44, 9.6]}, "top, those over 0.1 Å from the start": {"H238": [0.0, 0.0, 0.0], "O106": [1.01, -0.32, 0.7], "Si104": [0.08, -1.72, 0.0], "Si95": [-1.36, -0.21, -1.2], "O115": [-1.13, -2.32, 0.82], "O173": [-0.28, -0.99, 2.93], "O108": [2.51, 1.32, 1.82], "Hf236": [1.12, 0.38, 3.25], "Si96": [1.51, -3.17, -1.01], "Hf154": [-2.04, -1.94, 2.61], "O157": [2.2, -1.17, 3.98], "Hf142": [0.34, -2.04, 4.77], "O178": [0.28, 0.04, 5.23], "Hf166": [-1.8, 2.12, 4.47], "Hf135": [-2.47, -0.66, 6.51], "O172": [2.39, -1.04, 6.66], "O237": [-1.2, 0.55, 7.84], "Hf206": [-3.34, 0.48, 9.72]}, "end, those over 0.1 Å from the start": {"H238": [0.15, 0.48, 0.71], "O106": [0.88, -0.19, 0.67], "Si104": [-0.04, -1.64, -0.11], "Si95": [-1.43, -0.28, -1.3], "O115": [-1.12, -2.32, 0.84], "Si101": [-2.45, 0.97, 0.4], "O107": [-1.22, 1.99, 0.9], "Si86": [0.0, 1.09, -2.51], "O173": [-0.25, -0.98, 2.94], "O108": [2.51, 1.31, 1.83], "O112": [-2.94, 0.03, 1.66], "Hf236": [1.15, 0.38, 3.32], "Hf154": [-2.02, -1.93, 2.6], "O139": [0.04, 2.05, 3.61], "O157": [2.23, -1.18, 4.02], "Hf142": [0.34, -2.05, 4.78], "O178": [0.3, 0.03, 5.25], "Hf166": [-1.79, 2.13, 4.49], "Hf135": [-2.45, -0.66, 6.52], "O172": [2.43, -1.02, 6.7], "O237": [-1.18, 0.55, 7.85], "Hf206": [-3.33, 0.48, 9.73]}}, "other_routes_in_r²SCAN": ["Its top lies 0.02 eV over the given one's."], "run_times": ["r²SCAN relaxation in our DFT code (237 atoms): 120 s on 16 vCPUs (AMD EPYC).", "r²SCAN single point with a search for lower states in our DFT code, 4 runs (237 to 238 atoms): 243 to 423 s each on 16 vCPUs (AMD EPYC, Intel Xeon 6975P-C).", "sketches of the reaction's routes from a model of springs: 4 s on 2 vCPUs (AMD EPYC).", "searches for saddles and their ends with a learned potential, and not DFT (238 atoms): 13 s on one shared H100.", "r²SCAN single point in our DFT code, 3 runs (238 atoms): 89 to 106 s each on 16 vCPUs (Intel Xeon, Intel Xeon 6975P-C).", "r²SCAN relaxation of a reaction's end in our DFT code, 6 runs (238 atoms): 116 to 313 s each on 16 vCPUs (AMD EPYC, AMD EPYC 9755, Intel Xeon, Intel Xeon 6975P-C).", "r²SCAN elastic band in our DFT code, 2 runs (238 atoms): 1,104 to 1,844 s each on 16 vCPUs (AMD EPYC, Intel Xeon).", "HSE06 relaxation in our DFT code (237 atoms): 712 s on 16 vCPUs (AMD EPYC).", "HSE06 single point with a search for lower states in our DFT code (237 atoms): 1,194 s on 32 vCPUs (AMD EPYC).", "HSE06 relaxation of a reaction's end in our DFT code, 2 runs (238 atoms): 945 to 1,182 s each on 16 vCPUs (Intel Xeon).", "HSE06 elastic band in our DFT code (238 atoms): 120 s on one H100.", "HSE06 single point with a search for lower states in our DFT code, 3 runs (238 atoms): 61 s each on one H100.", "HISS single point with a search for lower states in our DFT code, 3 runs (238 atoms): 78 to 79 s each on one H100.", "HISS single point with a search for lower states in our DFT code (237 atoms): 1,365 s on 32 vCPUs (AMD EPYC).", "r²SCAN displacements of hydrogen in our DFT code, 3 runs (238 atoms): 215 to 344 s each on 16 vCPUs (AMD EPYC, Intel Xeon)."]}